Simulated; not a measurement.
{"formula": "La2Pd5Cu5", "space_group": "Pmmm", "property": "electric field gradients and quadrupole couplings", "method": {"name": "r²SCAN", "program": "our DFT code", "known_error": "In our tests on 74 crystals, 83 quadrupole couplings of various elements lay typically 10% from the measured ones, and within 25% four times in five, though small ones can be far off."}, "notes": ["The gradients are for atoms at rest. Vzz is the tensor's principal value of largest size. A coupling is the size of eQVzz/h, for the isotope's tabulated quadrupole moment Q (Stone, IAEA, INDC(NDS)-0833, 2021). A site's number counts its element's sites in the structure's order."], "caution": "Some of these results are doubtful; see the notes after them.", "structure": {"cell": {"a": 4.074, "b": 5.472, "c": 9.086}, "sites": [["La", "1a", 0, 0, 0], ["La", "1g", 0, 0.5, 0.5], ["Pd", "1d", 0.5, 0, 0.5], ["Pd", "4v", 0.5, 0.2503, 0.241], ["Cu", "1f", 0.5, 0.5, 0], ["Cu", "2q", 0, 0, 0.3325], ["Cu", "2r", 0, 0.5, 0.1524]], "relaxed_in": "r²SCAN", "starting_structure": "a guess, made by putting other elements into a known structure and scaling its cell"}, "values": {"sites": {"La1": {"Vzz_1e21_V_per_m2": 7.74, "asymmetry": 0.33, "isotope": "139La", "quadrupole_coupling_size_MHz": 38.5, "highest_NQR_line_MHz": 8.16}, "La2": {"Vzz_1e21_V_per_m2": 9.49, "asymmetry": 0.03, "isotope": "139La", "quadrupole_coupling_size_MHz": 47.3, "highest_NQR_line_MHz": 10.1}, "Pd1": {"Vzz_1e21_V_per_m2": -10.9, "asymmetry": 0.59, "isotope": "105Pd", "quadrupole_coupling_size_MHz": 174, "highest_NQR_line_MHz": 49.3}, "Pd2": {"Vzz_1e21_V_per_m2": -12.1, "asymmetry": 0.54, "isotope": "105Pd", "quadrupole_coupling_size_MHz": 194, "highest_NQR_line_MHz": 55.3}, "Cu1": {"Vzz_1e21_V_per_m2": -5.35, "asymmetry": 0.37, "Vzz_axis": "along c", "isotope": "63Cu", "quadrupole_coupling_size_MHz": 28.5, "highest_NQR_line_MHz": 14.6}, "Cu2": {"Vzz_1e21_V_per_m2": -5.44, "asymmetry": 0.03, "Vzz_axis": "along a", "isotope": "63Cu", "quadrupole_coupling_size_MHz": 28.9, "highest_NQR_line_MHz": 14.5}, "Cu3": {"Vzz_1e21_V_per_m2": -5.44, "asymmetry": 0.08, "Vzz_axis": "along a", "isotope": "63Cu", "quadrupole_coupling_size_MHz": 28.9, "highest_NQR_line_MHz": 14.5}}}, "ground_state": {"method": "r²SCAN", "program": "our DFT code", "energy_above_hull_meV_per_atom": 7, "magnetic_order": "none"}, "notes_on_the_results": {"notes": ["By Löwdin's projections, Cu1's d orbitals hold 9.75 electrons, and dxy + dx²−y² − (dxz + dyz)/2 − dz² is +0.01, with z along the axis of Vzz; Cu2's d orbitals hold 9.73 electrons, and dxy + dx²−y² − (dxz + dyz)/2 − dz² is +0.02, with z along the axis of Vzz; Cu3's d orbitals hold 9.75 electrons, and dxy + dx²−y² − (dxz + dyz)/2 − dz² is +0.01, with z along the axis of Vzz. These counts move charge from anions to cations, so they compare only between sites with like neighbours, and to about 0.03 electron. A positive imbalance makes Vzz more positive, but uneven p orbitals, which aren't counted, often outweigh it.", "The gradient at Pd1 and Pd2 is what is left of large parts that cancel. In our repeats of gradients over 0.3 × 10²¹ V/m² that passed our other checks, our DFT code's and VASP's sizes differed by over a quarter at 3 of 36 sites of Pd and 12 of 55 of Pt.", "At La1, La2, Pd1 and Pd2, a coarser mesh of k-points may change the gradient by up to a quarter, or by 0.04 × 10²¹ V/m² where it is small."]}, "run_times": {"this_property": ["Our DFT code, r²SCAN single point with electric field gradients (12 atoms, 880 k-points): 36 s on 16 vCPUs (Intel Xeon).", "Our DFT code, r²SCAN single point with electric field gradients (12 atoms, 432 k-points): 82 s on 4 vCPUs (Intel Xeon).", "Our DFT code, r²SCAN single point (12 atoms, 432 k-points): 1.9 min on 4 vCPUs (Intel Xeon).", "Together these used 23 vCPU-minutes."]}}